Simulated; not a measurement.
{"formula": "La2Pd4In5", "space_group": "Fmmm", "property": "optical response and colour of a metal", "method": {"name": "r²SCAN", "program": "dft", "known_error": "In our tests on 21 metals, its reflectance near 633 nm missed the measured one by 4 percentage points in the median, but by 19 to 28 in copper, TiN and AuAl₂, and in an earlier test by 38 in VN."}, "notes": ["The spectrum is that of independent particles, without local fields or spin–orbit coupling. The free electrons' damping isn't calculated, but taken as 0.1 eV. The transitions between bands are smeared by 0.1 eV, and their lifetimes, which would smooth peaks and dips, are left out.", "A reflectance is a flat surface's at normal incidence, and the colour is that of its mirror reflection in daylight. They and ε are means over polarisations. The film is free-standing and has that mean ε, and the sunlight is AM1.5G. The sphere is far smaller than the wavelength, and a value for a range is a mean over photon energy.", "r²SCAN misplaces the f levels of La, so the transitions from or to them are unreliable.", "The lowest plasmon is taken as the first energy at which ε₁ rises through zero with an ε₂ under 2, or under 5 if that zero is sharp. The strongest peak of energy loss can lie far higher. Over 8 eV ε₁ often grazes zero, so the plasmon can be many eV wide, and another zero could have counted. Its energy hasn't been tested against measurement."], "caution": "The crystal's structure or ground state is in some doubt; see the notes after the results.", "values": {"unscreened_plasma_energy_of_free_electrons_eV": 3.53, "least_unscreened_plasma_energy_over_polarisations_eV": 2.64, "polarisation_of_plasmon_and_onset": "along a", "lowest_plasmon_eV": 11.5, "interband_onset_eV": null, "reflectance_percent": {"450 nm": 44, "550 nm": 48, "633 nm": 56, "650 nm": 57}, "permittivity_at_633_nm": {"ε1": -4.5, "ε2": 15}, "interband_ε2": {"0.5 eV": 61, "0.75 eV": 57, "1 eV": 39, "1.25 eV": 24, "1.5 eV": 18, "2 eV": 14, "3 eV": 12, "5 eV": 6.4}, "plasmonic_quality_−ε1/ε2_at_633_nm": 0.3, "colour_CIELAB": {"L*": 76, "a*": 4, "b*": 5, "C*": 7}, "sunlight_absorbed_by_an_opaque_piece_percent": 42, "daylight_through_a_10_nm_film_percent": 34, "width_of_hyperbolic_range_eV": 0.0, "absorption_of_a_small_sphere_in_water_um2_per_um3": {"400 to 700 nm": 20, "700 to 1350 nm": 6.2}, "mean_interband_ε2_from_800_to_2500_nm": 38}, "structure": {"cell": {"a": 5.867, "b": 9.914, "c": 17.27}, "sites": [["La", "8i", 0, 0, 0.3708], ["Pd", "16m", 0, 0.153, 0.1314], ["In", "4a", 0, 0, 0], ["In", "8e", 0.25, 0.25, 0], ["In", "8f", 0.25, 0.25, 0.25]], "relaxed_in": "r²SCAN", "starting_structure": "a calculated one from the Alexandria database"}, "ground_state": {"method": "r²SCAN", "program": "dft", "energy_above_hull_meV_per_atom": 86, "magnetic_order": "none"}, "notes_on_the_results": {"notes": ["The free electrons' plasma energy is 3.53 eV (4.0 along a, 3.8 along b and 2.6 along c). The plasmon is given for light polarised along a, where the crystal conducts best. That polarisation's ε₁ first rises through zero at 0.70 eV, but with an ε₂ of 56 that is too damped to count as a plasmon. The lowest zero that is sharp, or has little loss, is the plasmon at 11.50 eV.", "For light polarised along a, the ε₂ of the transitions between bands is already over 1 at 0.3 eV, the lowest energy that is looked at, so no onset is given. A clear window, in which it stays under 1 just above the plasmon, is looked for only where the plasmon lies under 5 eV.", "At 633 nm, depending on the polarisation, it reflects 57% along a, 52% along b and 58% along c, a contrast of 6 points.", "The absorption of a small sphere of it in water has no strong, clear peak between 0.5 and 5 eV, but rises to 81 μm² per μm³ by 5 eV. The sphere's plasmon needs ε₁ near −3.5 and a small ε₂.", "From 2.38 eV to 4.01 eV, ε₁ is negative for one polarisation and positive for another, and that is the widest of several such stretches. But to count as hyperbolic it has to be larger in size than ε₂ in both, and no such range is 0.05 eV wide. Within that stretch it comes nearest at 2.72 eV, where ε is −1.7 + 13i along a, 0.22 + 9.3i along b and 1.9 + 12i along c.", "The remaining notes are on the crystal's structure and ground state.", "Another structure of this formula, one built by analogy in space group P2_1/m, lies 76 meV per atom below the crystal."]}, "run_times": {"this_property": ["r²SCAN single point with independent-particle optics (11 atoms, 288 k-points, 144-point k-mesh for the optics, 197 bands, k·p interpolation between the k-points): 4.4 min on 4 vCPUs (Intel Xeon)."]}}